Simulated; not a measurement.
{"film": "amorphous SiO₂", "guest": "Fe", "method": "Plane-wave PAW DFT in our DFT code, at Γ, in fixed periodic cells with one added atom of the guest. Many starts were proposed by a learned potential, and r²SCAN found every structure here, with a cutoff of 330 eV, coarse grids and a held total spin. Energies are single points at those structures, with a free spin and the program's search for lower electronic states, in r²SCAN, r²SCAN+rVV10 and PBEsol at 570 eV, and in HSE06 and DD-PBE0 at 510 eV. (The cutoffs are smooth, and the program's warnings quote their upper ends, 10% higher.) Another method may prefer another site, spin or path than r²SCAN's. DD-PBE0 is PBE0 with 1/ε∞ of exact exchange, here 0.47. A full shell with a wide gap was tested for a magnetic state only in r²SCAN. There is no spin–orbit coupling, and no thermal or zero-point term. A cell's highest filled and lowest empty Kohn–Sham levels are given where they lie at the guest, shifted for its images, which can put them outside the gap.", "cells": "The film is modelled by 6 periodic cells, with no surface, which were chosen from 12 for a low energy, a wide gap and few dangling bonds. First the learned potential PET-MAD-S 1.6 quenched them from the melt at a median rate of about 80 K/ps, with springs to keep hot anions from pairing. r²SCAN, in an earlier build of our DFT code, then aged each by keeping whichever of over 100 local disturbances lowered it, and r²SCAN+rVV10 relaxed it to zero stress. This record uses 4 of them.", "check_against_measurements": "We found no measured energy of solution or charge level to check these against. Ten ions' bonds in silica, two silicate glasses and As₂Se₃ were a mean of 3.7% from those in X-ray absorption, and mostly too long, which missed our mark of 3%. The measured ions have compensating charges nearby, which these lack, and six are in a glass of another composition.", "known_errors": "Cells scatter by a median 0.14 eV, and in 10 trials another seed's first search moved the stablest energy by a mean of 0.15 eV (each about 6% of a typical one), and at worst by 0.65 eV. In cells four times as large, 9 energies at charge +1 moved by a mean of 0.02 eV (about 1%), 16 at +2 by 0.10 eV (2%), and 10 at higher charges by 0.25 eV (5%), and at worst by 0.53 eV. About a tenth of charged sites have a potential that is centred away from the guest, and can be further off. VASP's r²SCAN, at the same structures, differed from 21 energies of solution by a mean of 0.04 eV (1.5%). A search twice as hard found a site over 0.1 eV lower for 16 of 81 charges, and ended that much higher for 3. Real films have rarer and deeper sites, and other defects, than a few small cells do, and their density may differ.", "film_alone": {"atoms_in_a_cell": {"O": 72, "Si": 36}, "density_g_per_cm3": 2.24, "r²SCAN_permittivity_at_Γ_as_a_median_of_three_cells": {"static": 3.82, "optical": 2.14}, "gap_at_Γ_eV": {"r²SCAN": 6.39, "r²SCAN+rVV10": 6.27, "PBEsol": 5.66, "HSE06": 7.5, "DD-PBE0": 10.58}}, "definitions": "An energy of solution is that of moving one atom from its own crystal (ferromagnetic bcc Fe, relaxed in each semilocal method on a dense mesh), or from the vacuum, to the lowest site found in a cell. Any electrons go to or from the middle of that method's gap. A real contact sets another Fermi level, and each eV higher adds the charge × 1 eV, so a negative energy needn't mean that the metal dissolves. A charge is the whole cell's, and needn't be the guest's oxidation state. Its images are corrected by Kumagai and Oba's scheme. Charges from −1 to +3 were tried. A learned potential relaxed over 100 starts in a cell, in its voids and its bonds, and at each charge r²SCAN relaxed the lowest few and some others. The guest replaces no atom, so a slow reaction with the film could end lower. A charge has values only if r²SCAN leaves no loose electron, hole or spin in the film in at least half of the cells, though the film's own bonds may take up or give a pair of electrons. A level under 0 or over the gap lies in a band. Two of the film's atoms count as bonded up to 0.33 Å over their covalent radii's sum, unless both are Si, Ge, B or P and they share two or more N, O or C neighbours. A bond is listed as broken or made only if their distance also changes by over 0.5 Å, and a metal's contacts with metals, Si or Ge aren't listed.", "stablest_charge_at_mid-gap": {"r²SCAN": "+1", "r²SCAN+rVV10": "+1", "PBEsol": "+1", "HSE06": "+1", "DD-PBE0": "+2"}, "its_mean_energy_of_solution_eV": {"from_its_crystal": {"r²SCAN": 2.85, "r²SCAN+rVV10": 2.78, "PBEsol": 3.63}, "from_the_free_atom": {"r²SCAN": -1.77, "r²SCAN+rVV10": -2.11, "PBEsol": -2.03, "HSE06": -1.52, "DD-PBE0": -2.15}}, "references'_moments_μB": {"the_free_atom": 4.0, "an_atom_of_its_crystal": {"r²SCAN": 2.6, "r²SCAN+rVV10": 2.6, "PBEsol": 2.1}}, "mean_charge_levels_over_the_valence_edge_eV": {"r²SCAN": {"+3/+2": -0.96, "+2/+1": 2.57, "+1/0": 3.52, "0/−1": 5.24}, "r²SCAN+rVV10": {"+3/+2": -0.95, "+2/+1": 2.58, "+1/0": 3.52, "0/−1": 5.24}, "PBEsol": {"+3/+2": -0.9, "+2/+1": 2.15, "+1/0": 3.13, "0/−1": 4.56}, "HSE06": {"+3/+2": -0.59, "+2/+1": 3.58, "+1/0": 4.39, "0/−1": 6.36}, "DD-PBE0": {"+3/+2": 0.96, "+2/+1": 5.84, "+1/0": 6.25, "0/−1": 8.82}}, "methods_agree_on": {"the_stablest_charge": false, "the_sign_from_its_crystal": true, "the_sign_from_the_free_atom": true}, "by_charge": {"−1": {"mean_from_its_crystal_eV": {"r²SCAN": 5.23, "r²SCAN+rVV10": 5.27, "PBEsol": 5.66}, "mean_from_the_free_atom_eV": {"r²SCAN": 0.6, "r²SCAN+rVV10": 0.38, "PBEsol": 0.0, "HSE06": 1.73, "DD-PBE0": 2.9}, "r²SCAN_lowest_sites": {"cell 1": {"from_its_crystal_eV": 5.67, "charge_correction_in_that_eV": 0.36, "film's_bonds_changed": {"broken": {"Si–O": 1}, "made": {"Si–Si": 1}}, "neighbours_Å": "O 1.83, Si 2.22, O 2.51, Si 2.54", "guest's_Bader_charge_e": 0.56, "cell's_moment_μB": 3.0, "guest's_Hirshfeld_moment_μB": 2.9, "highest_filled_level": {"over_the_film's_valence_edge_eV": 5.04, "share_on_the_guest": 0.88}, "atoms_within_3.6_Å_of_the_guest_xyz": "O -1.69 0.20 0.66; Si 0.32 1.17 -1.85; O 1.52 -1.72 -1.02; Si 2.24 -0.17 -1.19; O 1.32 2.22 1.18; O 2.98 0.43 0.18; O 1.90 0.95 -2.38; O -0.58 0.66 -3.14; O 0.10 2.81 -1.78; Si -3.16 0.35 1.19; O -1.69 -2.87 1.21; Si 2.89 1.78 1.05"}, "cell 2": {"from_its_crystal_eV": 4.92, "charge_correction_in_that_eV": 0.37, "film's_bonds_changed": {"broken": {"Si–O": 2}, "made": {"Si–Si": 1}}, "neighbours_Å": "O 1.88, O 1.91, Si 2.31, Si 2.39", "guest's_Bader_charge_e": 0.88, "cell's_moment_μB": 3.0, "guest's_Hirshfeld_moment_μB": 2.99, "highest_filled_level": {"over_the_film's_valence_edge_eV": 4.29, "share_on_the_guest": 0.8}, "lowest_empty_level": {"over_the_film's_valence_edge_eV": 6.15, "share_on_the_guest": 0.86}, "atoms_within_3.6_Å_of_the_guest_xyz": "O -0.48 0.45 -1.77; O 1.61 -1.03 0.07; Si -0.05 -0.22 2.30; Si -2.04 0.50 1.15; O -1.53 0.37 2.74; O 2.58 1.86 -0.15; O -0.19 -1.81 2.61; O -0.85 -3.21 -0.42; O -3.22 -0.57 0.76; Si 2.45 -2.29 0.51; Si -1.14 0.36 -3.18; O 1.18 0.40 3.22"}, "cell 3": {"from_its_crystal_eV": 5.28, "charge_correction_in_that_eV": 0.36, "film's_bonds_changed": {"broken": {"Si–O": 1}}, "neighbours_Å": "O 1.85, Si 2.22", "guest's_Bader_charge_e": 0.42, "cell's_moment_μB": 3.0, "guest's_Hirshfeld_moment_μB": 2.96, "highest_filled_level": {"over_the_film's_valence_edge_eV": 5.68, "share_on_the_guest": 0.81}, "atoms_within_3.6_Å_of_the_guest_xyz": "O 0.18 0.73 -1.69; Si -1.93 -0.76 0.80; Si -1.13 1.56 -2.01; O -2.86 -1.33 -0.50; O -1.54 2.71 -0.91; O -3.02 0.34 1.50; O -2.07 -2.09 1.83; O -2.48 0.76 -2.46"}, "cell 4": {"from_its_crystal_eV": 5.05, "charge_correction_in_that_eV": 0.35, "film's_bonds_changed": {"broken": {"Si–O": 1}}, "neighbours_Å": "O 1.92, Si 2.23, O 2.28", "guest's_Bader_charge_e": 0.49, "cell's_moment_μB": 3.0, "guest's_Hirshfeld_moment_μB": 2.9, "highest_filled_level": {"over_the_film's_valence_edge_eV": 6.03, "share_on_the_guest": 0.84}, "atoms_within_3.6_Å_of_the_guest_xyz": "O -0.73 -1.67 -0.61; Si 0.38 1.62 -1.49; O 1.19 -0.94 1.70; Si -0.12 -2.15 -1.97; O -2.79 0.16 1.14; Si 0.14 -1.20 2.91; O -1.31 -1.62 2.38; O -2.76 0.83 -1.50; O -0.64 1.39 -2.88; Si 2.71 -0.33 1.91; O 0.02 3.18 -1.04; O -0.10 -1.18 -3.29; O 1.85 1.97 -2.22; O 1.48 -2.54 -1.92; O 2.46 1.24 2.18"}}}, "0": {"mean_from_its_crystal_eV": {"r²SCAN": 3.18, "r²SCAN+rVV10": 3.16, "PBEsol": 3.93}, "mean_from_the_free_atom_eV": {"r²SCAN": -1.44, "r²SCAN+rVV10": -1.72, "PBEsol": -1.73, "HSE06": -0.88, "DD-PBE0": -0.63}, "r²SCAN_lowest_sites": {"cell 1": {"from_its_crystal_eV": 3.54, "film's_bonds_changed": {"broken": {"Si–O": 1}}, "neighbours_Å": "O 1.79, O 2.21, Si 2.37", "guest's_Bader_charge_e": 1.0, "cell's_moment_μB": 4.0, "guest's_Hirshfeld_moment_μB": 3.59, "highest_filled_level": {"over_the_film's_valence_edge_eV": 3.17, "share_on_the_guest": 0.93}, "lowest_empty_level": {"over_the_film's_valence_edge_eV": 4.99, "share_on_the_guest": 0.81}, "atoms_within_3.6_Å_of_the_guest_xyz": "O -0.15 1.76 -0.33; O -0.65 -1.13 1.78; Si -0.96 -1.70 -1.35; O 1.26 0.39 2.24; Si -0.01 -0.28 3.02; O -1.69 -2.63 -0.16; Si -0.72 2.73 -1.45; O 0.34 -2.55 -1.89; Si -1.69 -2.36 1.42"}, "cell 2": {"from_its_crystal_eV": 3.02, "film's_bonds_changed": {"broken": {"Si–O": 1}}, "neighbours_Å": "O 1.80, O 2.20, Si 2.38", "guest's_Bader_charge_e": 0.97, "cell's_moment_μB": 4.0, "guest's_Hirshfeld_moment_μB": 3.62, "highest_filled_level": {"over_the_film's_valence_edge_eV": 3.03, "share_on_the_guest": 0.91}, "lowest_empty_level": {"over_the_film's_valence_edge_eV": 4.84, "share_on_the_guest": 0.85}, "atoms_within_3.6_Å_of_the_guest_xyz": "O -0.69 -1.08 -1.26; O 1.90 0.03 -1.11; Si -1.61 1.73 -0.23; O 1.07 -0.22 2.85; Si 2.11 1.60 -1.56; O 1.94 2.48 -0.23; O -1.15 -2.38 1.76; O -2.97 1.03 -0.85; Si -1.13 -2.25 -2.21; O -1.17 2.92 -1.33; O -2.21 2.42 1.16; O 1.00 2.06 -2.64; Si 3.10 -1.13 -1.22; O 2.31 -2.51 -0.99"}, "cell 3": {"from_its_crystal_eV": 3.34, "film's_bonds_changed": {"broken": {"Si–O": 1}}, "neighbours_Å": "O 1.80, O 2.08, Si 2.35", "guest's_Bader_charge_e": 0.89, "cell's_moment_μB": 4.0, "guest's_Hirshfeld_moment_μB": 3.58, "highest_filled_level": {"over_the_film's_valence_edge_eV": 2.93, "share_on_the_guest": 0.92}, "lowest_empty_level": {"over_the_film's_valence_edge_eV": 4.91, "share_on_the_guest": 0.84}, "atoms_within_3.6_Å_of_the_guest_xyz": "O 1.02 1.47 0.21; O -1.15 0.41 -1.68; Si -0.19 -0.94 2.14; Si 2.50 1.45 0.78; O -1.81 -1.15 2.30; Si -2.76 -0.01 -1.56; Si -0.29 0.86 -3.06; O 1.02 1.70 -2.66; O 0.30 0.08 3.37; O -3.38 0.66 -0.25; O 0.50 -2.37 2.55; O 3.46 0.60 -0.25; O 2.56 0.84 2.28; O -2.92 -1.59 -1.35"}, "cell 4": {"from_its_crystal_eV": 2.84, "film's_bonds_changed": {"broken": {"Si–O": 1}}, "neighbours_Å": "O 1.81, O 2.24, O 2.34, Si 2.35", "guest's_Bader_charge_e": 1.01, "cell's_moment_μB": 4.0, "guest's_Hirshfeld_moment_μB": 3.57, "highest_filled_level": {"over_the_film's_valence_edge_eV": 3.07, "share_on_the_guest": 0.91}, "lowest_empty_level": {"over_the_film's_valence_edge_eV": 4.92, "share_on_the_guest": 0.85}, "atoms_within_3.6_Å_of_the_guest_xyz": "O 0.53 1.69 -0.38; O -0.92 -0.51 1.97; O 1.55 -0.10 1.75; Si 0.36 -1.21 -1.99; Si 0.41 -0.26 2.90; O -2.36 1.46 -1.38; Si 0.62 2.65 -1.64; Si -2.55 -0.31 1.94; O -2.79 1.14 1.25; O 1.92 -1.75 -2.14; O 0.34 -0.24 -3.34; O -0.74 -2.36 -2.46; O -3.11 -1.43 0.94"}}}, "+1": {"mean_from_its_crystal_eV": {"r²SCAN": 2.85, "r²SCAN+rVV10": 2.78, "PBEsol": 3.63}, "mean_from_the_free_atom_eV": {"r²SCAN": -1.77, "r²SCAN+rVV10": -2.11, "PBEsol": -2.03, "HSE06": -1.52, "DD-PBE0": -1.6}, "r²SCAN_lowest_sites": {"cell 1": {"from_its_crystal_eV": 2.99, "charge_correction_in_that_eV": 0.44, "film's_bonds_changed": "none", "neighbours_Å": "O 2.03, O 2.16, O 2.17, O 2.58", "guest's_Bader_charge_e": 0.85, "cell's_moment_μB": 3.0, "guest's_Hirshfeld_moment_μB": 2.9, "highest_filled_level": {"over_the_film's_valence_edge_eV": 3.34, "share_on_the_guest": 0.9}, "atoms_within_3.6_Å_of_the_guest_xyz": "O 1.39 -1.30 -0.70; O -1.11 -0.42 1.80; O -1.74 1.29 0.13; O 2.06 1.04 -1.14; Si -2.47 0.37 1.32; Si 2.18 -0.43 -1.86; Si -1.20 2.88 0.19; Si -0.17 -0.23 3.17; O 0.04 3.17 -0.78; Si 1.74 -2.89 -0.31; O 1.16 -1.12 2.99; O 1.37 -0.52 -3.24; O 1.42 -3.06 1.24"}, "cell 2": {"from_its_crystal_eV": 2.91, "charge_correction_in_that_eV": 0.42, "film's_bonds_changed": "none", "neighbours_Å": "O 2.11, O 2.14, O 2.31, O 2.34, O 2.46", "guest's_Bader_charge_e": 0.88, "cell's_moment_μB": 3.0, "guest's_Hirshfeld_moment_μB": 2.92, "highest_filled_level": {"over_the_film's_valence_edge_eV": 3.48, "share_on_the_guest": 0.84}, "atoms_within_3.6_Å_of_the_guest_xyz": "O -2.07 0.08 -0.39; O 1.16 0.91 -1.56; O -1.27 -0.12 1.92; O 1.86 1.16 0.81; O 0.74 -1.67 1.65; Si 1.81 2.06 -0.56; Si -2.72 0.03 1.16; Si -0.27 -1.05 2.79; Si -2.33 -0.13 -2.02; Si 1.45 0.07 -2.96; O 1.52 -1.49 -2.60; O 0.83 3.31 -0.46; O -1.71 -1.51 -2.64; O -1.79 1.18 -2.82"}, "cell 3": {"from_its_crystal_eV": 2.72, "charge_correction_in_that_eV": 0.43, "film's_bonds_changed": "none", "neighbours_Å": "O 2.04, O 2.06, O 2.21", "guest's_Bader_charge_e": 0.85, "cell's_moment_μB": 3.0, "guest's_Hirshfeld_moment_μB": 2.89, "highest_filled_level": {"over_the_film's_valence_edge_eV": 3.53, "share_on_the_guest": 0.9}, "atoms_within_3.6_Å_of_the_guest_xyz": "O 1.14 1.65 0.36; O -1.40 -1.47 0.35; O -0.25 0.32 -2.18; O 2.32 -0.15 1.71; Si -1.75 -1.33 2.00; O -0.54 -0.73 2.89; Si 2.47 1.39 1.32; Si 0.88 2.95 -0.63; Si 1.08 1.03 -2.86; Si -2.55 -1.96 -0.79; O -2.33 -1.15 -2.13; O -0.70 3.27 -0.57; O 1.41 2.39 -2.05; Si -1.56 -0.16 -3.10; O -2.96 -0.31 1.96"}, "cell 4": {"from_its_crystal_eV": 2.79, "charge_correction_in_that_eV": 0.42, "film's_bonds_changed": "none", "neighbours_Å": "O 2.07, O 2.08, O 2.20, O 2.33", "guest's_Bader_charge_e": 0.86, "cell's_moment_μB": 3.0, "guest's_Hirshfeld_moment_μB": 2.9, "highest_filled_level": {"over_the_film's_valence_edge_eV": 3.4, "share_on_the_guest": 0.86}, "atoms_within_3.6_Å_of_the_guest_xyz": "O -0.43 1.52 1.34; O 0.81 -1.92 0.04; O -2.14 -0.36 0.33; O 0.79 -0.69 -2.08; Si 1.47 -2.06 -1.47; Si 0.15 -2.84 1.24; Si -1.46 2.71 0.76; Si 0.34 1.42 2.83; Si -3.09 0.68 -0.51; Si -2.52 -1.44 1.49; O 0.75 -0.08 3.21; O -1.49 -2.68 1.26; O -1.83 -2.02 -1.91; O -2.62 0.54 -2.04; O -2.81 2.12 0.12; O -0.73 3.43 -0.46; Si 0.33 -0.05 -3.52; O 0.17 1.51 -3.24"}}}, "+2": {"mean_from_its_crystal_eV": {"r²SCAN": 3.48, "r²SCAN+rVV10": 3.33, "PBEsol": 4.3}, "mean_from_the_free_atom_eV": {"r²SCAN": -1.15, "r²SCAN+rVV10": -1.56, "PBEsol": -1.35, "HSE06": -1.36, "DD-PBE0": -2.15}, "r²SCAN_lowest_sites": {"cell 1": {"from_its_crystal_eV": 3.78, "charge_correction_in_that_eV": 1.72, "film's_bonds_changed": "none", "neighbours_Å": "O 2.00, O 2.12, O 2.13, O 2.15, O 2.19", "guest's_Bader_charge_e": 1.46, "cell's_moment_μB": 4.0, "guest's_Hirshfeld_moment_μB": 3.62, "highest_filled_level": {"over_the_film's_valence_edge_eV": -0.22, "share_on_the_guest": 0.91}, "lowest_empty_level": {"over_the_film's_valence_edge_eV": 1.24, "share_on_the_guest": 0.88}, "atoms_within_3.6_Å_of_the_guest_xyz": "O -1.48 -1.00 0.89; O 1.97 -0.08 -0.77; O -1.47 1.50 -0.31; O -0.79 -0.12 -1.99; O 1.12 1.79 0.59; Si 2.19 1.58 -0.64; Si -1.65 1.28 -1.93; Si -0.77 -2.35 1.61; O 0.46 0.88 2.84; O 0.12 -2.99 0.42; Si 0.53 2.29 2.07; Si 2.36 -1.49 -1.62; O 0.20 -1.74 2.73; Si -0.49 -1.51 -2.85; Si -3.07 -0.42 1.08; O 1.08 -1.78 -2.56; Si -2.20 2.29 0.95; O 1.62 2.23 -1.99; O -0.97 2.84 1.83; O -2.97 1.07 1.68"}, "cell 2": {"from_its_crystal_eV": 3.09, "charge_correction_in_that_eV": 1.58, "film's_bonds_changed": {"broken": {"Si–O": 1}, "made": {"Si–O": 1}}, "neighbours_Å": "O 1.83, O 2.04, O 2.11, O 2.34", "guest's_Bader_charge_e": 1.46, "cell's_moment_μB": 4.0, "guest's_Hirshfeld_moment_μB": 3.62, "highest_filled_level": {"over_the_film's_valence_edge_eV": 0.49, "share_on_the_guest": 0.93}, "lowest_empty_level": {"over_the_film's_valence_edge_eV": 2.39, "share_on_the_guest": 0.86}, "atoms_within_3.6_Å_of_the_guest_xyz": "O -0.66 -1.49 0.84; O 1.05 -0.17 -1.73; O 0.78 0.88 1.75; O -0.83 2.16 0.34; Si -0.27 2.16 1.91; O -0.79 -1.98 -2.10; Si 0.17 -0.99 -2.94; Si 2.75 -0.13 -1.59; Si -0.93 -2.09 2.28; O 3.16 -1.22 -0.50; Si 2.00 0.51 2.82; O 1.05 -3.31 -0.84"}, "cell 3": {"from_its_crystal_eV": 3.59, "charge_correction_in_that_eV": 1.66, "film's_bonds_changed": "none", "neighbours_Å": "O 2.02, O 2.04, O 2.12, O 2.18, O 2.39", "guest's_Bader_charge_e": 1.47, "cell's_moment_μB": 4.0, "guest's_Hirshfeld_moment_μB": 3.64, "highest_filled_level": {"over_the_film's_valence_edge_eV": -0.18, "share_on_the_guest": 0.91}, "lowest_empty_level": {"over_the_film's_valence_edge_eV": 1.29, "share_on_the_guest": 0.88}, "atoms_within_3.6_Å_of_the_guest_xyz": "O -0.74 1.69 0.82; O -1.18 -1.06 -1.28; O 0.65 -1.33 1.51; O 1.97 0.90 -0.25; O 1.22 -0.95 -1.83; Si 2.56 -0.44 -1.03; Si -0.16 -1.35 -2.59; O -2.86 0.57 -0.32; Si -2.46 1.54 0.91; Si 1.78 -2.45 0.92; Si -2.84 -0.86 -1.11; Si -0.50 -1.74 2.70; O 2.88 -1.53 0.12; Si 0.25 2.81 1.66; O -1.77 -2.09 1.81; O -0.60 2.03 -2.64; Si 2.31 2.53 -0.47; O 1.01 -3.30 -0.20; O -2.60 0.79 2.30"}, "cell 4": {"from_its_crystal_eV": 3.45, "charge_correction_in_that_eV": 1.68, "film's_bonds_changed": "none", "neighbours_Å": "O 1.97, O 2.00, O 2.05, O 2.14", "guest's_Bader_charge_e": 1.47, "cell's_moment_μB": 4.0, "guest's_Hirshfeld_moment_μB": 3.63, "highest_filled_level": {"over_the_film's_valence_edge_eV": -0.31, "share_on_the_guest": 0.92}, "lowest_empty_level": {"over_the_film's_valence_edge_eV": 1.35, "share_on_the_guest": 0.87}, "atoms_within_3.6_Å_of_the_guest_xyz": "O -0.48 -0.99 -1.64; O 0.99 -0.93 1.46; O 0.22 1.84 0.89; O -1.78 1.15 -0.29; O -0.66 -2.53 0.37; Si -1.35 2.38 0.74; Si -1.14 -2.47 -1.17; Si 0.35 -2.49 1.62; O 0.41 1.08 -2.82; Si -0.75 -0.04 -3.01; Si 1.65 2.36 1.58; Si 1.58 -0.29 2.92; O 2.19 1.12 2.48; Si -2.92 1.29 -1.51"}}}, "+3": {"mean_from_its_crystal_eV": {"r²SCAN": 7.63, "r²SCAN+rVV10": 7.41, "PBEsol": 8.03}, "mean_from_the_free_atom_eV": {"r²SCAN": 3.01, "r²SCAN+rVV10": 2.53, "PBEsol": 2.37, "HSE06": 2.98, "DD-PBE0": 2.18}, "r²SCAN_lowest_sites": {"cell 1": {"from_its_crystal_eV": 8.24, "charge_correction_in_that_eV": 3.75, "film's_bonds_changed": "none", "neighbours_Å": "O 1.93, O 2.03, O 2.03, O 2.06, O 2.09", "guest's_Bader_charge_e": 1.83, "cell's_moment_μB": 5.0, "guest's_Hirshfeld_moment_μB": 4.07, "lowest_empty_level": {"over_the_film's_valence_edge_eV": -2.23, "share_on_the_guest": 0.83}, "atoms_within_3.6_Å_of_the_guest_xyz": "O -1.35 -1.00 0.95; O -0.71 -0.15 -1.89; O -1.39 1.45 -0.25; O 1.94 -0.18 -0.69; O 1.12 1.63 0.69; Si 2.22 1.49 -0.55; Si -1.62 1.26 -1.89; Si -0.65 -2.39 1.69; O 0.25 -2.96 0.48; O 0.51 0.89 3.02; Si 0.59 2.25 2.19; Si -0.44 -1.58 -2.77; Si -3.00 -0.46 1.16; Si 2.42 -1.59 -1.55; O 1.63 2.15 -1.87; O 1.12 -1.88 -2.45; Si -2.14 2.27 1.04; O 0.28 -1.74 2.81; O -0.90 2.81 1.90; O -2.88 1.03 1.75"}, "cell 2": {"from_its_crystal_eV": 6.82, "charge_correction_in_that_eV": 3.51, "film's_bonds_changed": {"broken": {"Si–O": 1}, "made": {"Si–O": 1}}, "neighbours_Å": "O 1.76, O 2.04, O 2.11, O 2.19, O 2.33", "guest's_Bader_charge_e": 1.87, "cell's_moment_μB": 5.0, "guest's_Hirshfeld_moment_μB": 4.13, "lowest_empty_level": {"over_the_film's_valence_edge_eV": -1.54, "share_on_the_guest": 0.9}, "atoms_within_3.6_Å_of_the_guest_xyz": "O -1.47 -0.63 0.73; O 0.12 0.77 -1.89; O 2.04 -0.07 -0.55; O -0.08 1.75 1.31; O 0.04 -2.10 -1.02; Si 1.81 0.99 -1.84; O 1.07 -0.14 2.60; Si 1.07 1.49 2.50; O -1.79 -0.92 -2.37; Si -1.90 -1.23 2.18; Si -0.81 0.09 -3.18; Si -1.40 -2.39 -1.81; Si 3.19 -1.23 -0.01; Si 1.44 -2.89 -1.46; O 2.19 2.45 -1.37"}, "cell 3": {"from_its_crystal_eV": 7.86, "charge_correction_in_that_eV": 3.67, "film's_bonds_changed": "none", "neighbours_Å": "O 1.94, O 1.98, O 2.00, O 2.05, O 2.29", "guest's_Bader_charge_e": 1.86, "cell's_moment_μB": 5.0, "guest's_Hirshfeld_moment_μB": 4.1, "lowest_empty_level": {"over_the_film's_valence_edge_eV": -1.93, "share_on_the_guest": 0.82}, "atoms_within_3.6_Å_of_the_guest_xyz": "O -0.52 1.05 1.54; O -0.20 1.14 -1.60; O -0.97 -1.67 -0.54; O 1.98 0.33 0.41; O 1.35 -1.47 -1.13; O -2.53 -0.13 0.54; Si 0.02 -2.09 -1.85; Si 2.68 -1.08 -0.22; Si -2.23 0.82 1.82; Si -2.64 -1.60 -0.24; Si 0.30 2.81 -1.45; Si 2.51 1.96 0.36; O -0.42 -1.09 -3.02; Si -0.27 0.50 -3.20; O 1.80 2.54 -0.96; O 0.82 -2.03 2.50; Si 0.47 2.13 2.51; O -0.58 3.37 -0.22; O 1.77 2.54 1.65"}, "cell 4": {"from_its_crystal_eV": 7.61, "charge_correction_in_that_eV": 3.41, "film's_bonds_changed": {"broken": {"Si–O": 1}, "made": {"Si–O": 1}}, "neighbours_Å": "O 1.81, O 2.00, O 2.04, O 2.09, O 2.11", "guest's_Bader_charge_e": 1.83, "cell's_moment_μB": 5.0, "guest's_Hirshfeld_moment_μB": 4.07, "lowest_empty_level": {"over_the_film's_valence_edge_eV": -1.03, "share_on_the_guest": 0.84}, "atoms_within_3.6_Å_of_the_guest_xyz": "O 1.00 -1.10 1.04; O 0.62 1.90 0.21; O -1.38 -1.24 0.85; O -1.40 0.87 -1.29; O 0.80 0.10 -1.95; Si -0.14 -2.09 1.66; O 2.77 0.43 -0.42; Si -0.40 1.09 -2.60; Si 2.33 1.90 0.14; Si 2.43 -0.12 -1.89; Si -2.89 -0.68 1.33; Si -0.41 3.25 0.49; Si -2.95 0.22 -1.50; O -2.50 0.46 2.38; O -3.51 -0.07 -0.03; O -1.99 2.93 0.32"}}}}, "run_times": ["the guest's starting places, by geometry alone, 4 runs: 10 to 12 s each on 4 vCPUs (AMD EPYC).", "relaxations with a learned potential, and not DFT, 40 runs (109 atoms): 4 to 35 s each on one shared H100.", "relaxations at each charge, in r²SCAN at the searches' cutoff, in our DFT code, 4 runs (109 atoms): 341 to 399 s each on one H200.", "single points in r²SCAN, then r²SCAN+rVV10, then PBEsol, with the search for lower states, in our DFT code, 24 runs (108 to 109 atoms): 39 to 322 s each on 8 vCPUs (AMD EPYC).", "single points in HSE06, then DD-PBE0, with the search for lower states, in our DFT code, 24 runs (108 to 109 atoms): 13 to 61 s each on one H200.", "relaxations of the film with the guest taken out, in r²SCAN at the searches' cutoff, in our DFT code, 4 runs (108 atoms): 318 to 469 s each on 4 vCPUs (AMD EPYC).", "relaxations at each charge, in r²SCAN at the searches' cutoff, in our DFT code (109 atoms): 1,685 s on 4 vCPUs (AMD EPYC).", "the free atom in r²SCAN, in our DFT code (1 atoms): 56 s on 8 vCPUs (AMD EPYC).", "the free atom in r²SCAN+rVV10, in our DFT code (1 atoms): 90 s on 8 vCPUs (AMD EPYC).", "the free atom in PBEsol, in our DFT code (1 atoms): 75 s on 8 vCPUs (AMD EPYC).", "the free atom in HSE06, in our DFT code (1 atoms): 60 s on 8 vCPUs (AMD EPYC).", "the free atom in DD-PBE0, in our DFT code (1 atoms): 155 s on 8 vCPUs (AMD EPYC).", "the guest's own crystal, relaxed in r²SCAN, in our DFT code (1 atoms): 8 s on 8 vCPUs (AMD EPYC).", "the guest's own crystal, relaxed in r²SCAN+rVV10, in our DFT code (1 atoms): 10 s on 8 vCPUs (AMD EPYC).", "the guest's own crystal, relaxed in PBEsol, in our DFT code (1 atoms): 7 s on 8 vCPUs (AMD EPYC)."]}